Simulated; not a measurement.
{"formula": "CaNi2Zn9", "space_group": "P6/mmm", "property": "plasma frequency and Fermi velocity", "method": {"name": "r²SCAN", "program": "The DFT code and BoltzTraP2 26.3.1", "known_error": "In our tests on 28 metals, its plasma frequencies missed the measured ones by 13% in the median and were mostly too high, most of all in the magnets Fe and FeSn, at 1.7 and 2.6 times the measured."}, "notes": ["BoltzTraP2 interpolated the bands from 256 irreducible k-points. The sums over the Fermi surface are at 300 K, without spin–orbit coupling. The plasma frequency is Drude's, unscreened. All electrons are taken to have one mean free path λ, which isn't calculated. Correlations that make electrons heavier are left out."], "values": {"plasma_frequency_eV": 5.0, "rms_fermi_velocity_1e5_m_per_s": 5.91, "resistivity_times_mean_free_path_1e-16_ohm_m2": 12.9, "lowest_plasma_frequency_eV": 4.87, "highest_plasma_frequency_eV": 5.24, "resistivity_times_mean_free_path_along_best_axis_1e-16_ohm_m2": 9.97, "resistivity_times_mean_free_path_along_worst_axis_1e-16_ohm_m2": 15.0}, "structure": {"cell": {"a": 8.275, "c": 3.042}, "sites": [["Ca", "1a", 0, 0, 0], ["Ni", "2c", "1/3", "2/3", 0], ["Zn", "3f", 0.5, 0, 0], ["Zn", "6m", 0.1928, 0.3856, 0.5]], "relaxed_in": "r²SCAN", "starting_structure": "a calculated one from the Alexandria database"}, "ground_state": {"method": "r²SCAN", "program": "dft", "energy_above_hull_meV_per_atom": 129, "magnetic_order": "none"}, "notes_on_the_results": {"notes": ["The plasma frequency is 4.87 eV in the ab plane and 5.24 along c, with a root mean square of 5.00. On their own k-mesh, these sums have 0.41 states per eV and atom at the Fermi level.", "The resistivity times λ is 15.0 × 10⁻¹⁶ Ω m² in the ab plane and 9.97 along c, with a harmonic mean of 12.9.", "The remaining notes are on the crystal's structure and ground state.", "Another structure of this formula, one from Alexandria in space group I4_1/amd, lies 107 meV per atom below the crystal."]}, "run_times": {"this_property": ["r²SCAN single point with band energies (12 atoms, 325 k-points, bands at 56 k-points): 25 s on 4 vCPUs (Intel Xeon).", "r²SCAN single point with band energies, 4 runs (12 atoms, 325 k-points): from 11 s (bands at 120 k-points) to 23 s (bands at 256 k-points) on 16 vCPUs (Intel Xeon), summing to 68 s.", "BoltzTraP2, band interpolation and Boltzmann transport, 3 runs (12 atoms, 6 bands): from 7 s (56 irreducible k-points) to 15 s (256 irreducible k-points) on 4 vCPUs (AMD EPYC), summing to 30 s.", "Together these used 22 vCPU-minutes."]}}